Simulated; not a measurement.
{"formula": "ZnSnAsP", "space_group": "I2_12_12_1", "property": "point defect", "of": {"defect": "Li on Zn's site"}, "method": {"name": "HSE06 supercell at one k-point, with the atoms held where r²SCAN left them after a search in PBEsol, and corrected for its size", "program": "VASP 6.6.1, with our DFT code for the band gap and the permittivities, and pydefect 0.10.1 for the correction", "known_error": "Only two deep acceptors' levels were checked, which were 0.06 and 0.13 eV deeper than measured."}, "notes": ["Charges from +1 to −1 were calculated, in a supercell of 48 atoms whose images lie 10.8 Å apart. There, at one mean-value k-point, away from Γ, VASP relaxed eight defect structures with PBEsol, and then, with r²SCAN, the best at each charge that the defect held. A relaxation stops, often at its first step in the second functional, once it is predicted to gain under 4 meV more in the first or 8 meV in the second, and that gain is counted. One that runs out of steps may have up to 50 meV left. The size correction (after Kumagai and Oba) uses a static permittivity of 14.1 to 14.3 by axis.", "Only the nearest neighbours are listed, so longer bonds may be left out.", "A shallow level's depth isn't the hybrid's own, since the model takes its mass and permittivity from the study in r²SCAN."], "caution": "Some of these results are doubtful; see the notes after them.", "values": {"host_band_gap_eV": 1.14, "stable_charges": [0, -1], "transition_levels": [{"charges": "0/-1", "above_valence_band_eV": 0.02, "below_conduction_band_eV": 1.12, "kind": "shallow acceptor"}]}, "structure": {"cell": {"a": 5.737, "b": 5.766, "c": 11.557}, "sites": [["Zn", "4c", 0, 0.25, 0.1164], ["Sn", "4c", 0, 0.25, 0.6236], ["As", "4a", 0.779, 0, 0.25], ["P", "4b", 0.25, 0.0169, 0]], "relaxed_in": "r²SCAN", "starting_structure": "a calculated one, made by putting other elements into a structure from the Materials Project or the Crystallography Open Database and relaxing it with the learned potential PET-OMat"}, "ground_state": {"method": "r²SCAN", "program": "our DFT code", "energy_above_hull_meV_per_atom": 5, "magnetic_order": "none"}, "notes_on_the_results": {"notes": ["VASP then ran HSE06 on two of the defect's structures and on the perfect cell, with the atoms held. Those are the states that were stable in r²SCAN or might become so, and the hybrid hasn't tested any other charge. The valence-band top is the perfect cell's highest level, moved by r²SCAN's step from its k-point to the true top, and the gap of 1.1 eV is HSE06's by our DFT code. These values leave out spin–orbit coupling, which narrows the ground state's gap by 0.06 eV.", "As the Fermi level rises through the gap, the defect's charge goes from 0 to −1. (0/−1) is shallow: no deeper state of its hole was found, and a hydrogen-like model with a calculated band mass of 0.3 free-electron masses binds it by roughly 0.021 eV. No positive state was found to be stable in the gap.", "Counting from the valence-band top, the study from r²SCAN's energies, in the same gap, has (0/−1) shallow, about 0.021 eV from the valence-band top by a hydrogen-like model.", "At a charge of −1, it has 2 P at 2.41 Å and 2 As at 2.47 Å, where Zn had 2 P at 2.38 Å and 2 As at 2.46 Å.", "In HSE06 some of the charge is in a band at a charge of 0, so that state is left out.", "These further numbers aren't settled. A state at a charge of 0 isn't counted, since some of the charge is in a band. If it is counted, then by HSE06's own states, at 0 and −1, (0/−1) lies 0.12 eV above the valence-band top. The energy of so spread a hole depends on the cell. At its one k-point, the perfect crystal's highest filled level lies 0.15 eV below the valence-band top, and the hole gains up to 0.11 eV by exchange with itself.", "The remaining notes are on the crystal's structure and ground state.", "At its size, the gap in r²SCAN is typically 20 to 40% too narrow, by our tests, and can be under half the real one."]}, "run_times": {"this_property": ["Our DFT code, r²SCAN single point (8 atoms, 48 k-points): 7 s on 4 vCPUs (AMD EPYC).", "Our DFT code, HSE06 single point with band energies (8 atoms, 75 k-points, bands at 1 k-point): 56 s on 16 vCPUs (AMD EPYC).", "Our DFT code, r²SCAN single point with band energies (8 atoms, 5×5×5 k-mesh, bands at 4 k-points): 12 s on 4 vCPUs (AMD EPYC).", "Our DFT code, r²SCAN DFPT Γ-point phonons, permittivity and Born charges with their ground state (8 atoms, 200 k-points, further k-points of its own for the field's response): 6.9 min on 16 vCPUs (AMD EPYC).", "pydefect, finite-size charge corrections, 8 runs: 2 to 3 s each on 4 vCPUs, summing to 20 s.", "Its runs, timed or not, include those on the perfect crystal, and the semilocal search for the defect's structures."]}}